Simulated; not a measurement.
{"formula": "VCl2", "space_group": "P-3m1", "property": "electric field gradients and quadrupole couplings", "method": {"name": "r²SCAN+U+rVV10 (U = 1 eV on V)", "program": "dft", "known_error": "In our tests on 74 crystals, none a known magnet or with a U, 83 quadrupole couplings lay typically 10% from the measured ones, but small ones can be far off, and in four salts with nearly degenerate d orbitals Fe's Mössbauer splittings were mostly 1.6 to 3 times too large."}, "notes": ["The gradients are for atoms at rest. Vzz is the tensor's principal value of largest size. A coupling is the size of eQVzz/h, for the isotope's tabulated quadrupole moment Q (Stone, IAEA, INDC(NDS)-0833, 2021).", "The gradients are those of the magnetic state, whose order, uneven filling of the orbitals or slight distortion can give a site a gradient or an asymmetry that the structure's symmetry forbids. Where it makes a site's atoms differ, the largest is given. An NQR line leaves out the hyperfine field of that order, which would split it.", "The remaining notes are on the crystal's structure and ground state.", "In our tests on five chlorides and bromides, the gap in r²SCAN with a U was up to 1.5 eV too narrow.", "r²SCAN+U+rVV10 can choose the wrong magnetic order, or give one to a crystal that really has none."], "caution": "The crystal's structure or ground state is in some doubt; see the notes after the results.", "structure": {"cell": {"a": 3.585, "c": 5.802}, "sites": [["V", "1a", 0, 0, 0], ["Cl", "2d", "1/3", "2/3", 0.2395]], "relaxed_in": "r²SCAN+U+rVV10 (U = 1 eV on V)", "starting_structure": "a calculated one from the Materials Project"}, "values": {"sites": {"V": {"Vzz_1e21_V_per_m2": -0.169, "asymmetry": 0.5, "isotope": "51V", "quadrupole_coupling_size_MHz": 0.212, "highest_NQR_line_MHz": 0.044}, "Cl": {"Vzz_1e21_V_per_m2": -2.04, "asymmetry": 0.26, "Vzz_axis": "along c", "isotope": "35Cl", "quadrupole_coupling_size_MHz": 4.03, "highest_NQR_line_MHz": 2.04}}}, "ground_state": {"method": "r²SCAN+U+rVV10", "program": "dft", "energy_above_hull_meV_per_atom": 0, "magnetic_order": "antiferromagnetic"}, "notes_on_the_results": {"notes": ["By Löwdin's projections, Cl's p orbital along the axis of Vzz holds 1.86 electrons, and the two across it 1.82 each on average. These counts move charge from anions to cations, so they compare only between sites with like neighbours, and to about 0.03 electron. In our tests an imbalance of under 0.2 electron followed the gradient poorly.", "The remaining notes are on the crystal's structure and ground state.", "A non-collinear magnetic order, of which none was calculated, is likely to be lower.", "In its magnetic order, a distortion strains the crystal by up to 0.7% and shifts atoms by up to 0.03 Å, which is averaged out in the structure that is given."]}, "run_times": {"this_property": ["r²SCAN+U+rVV10 single point with electric field gradients (12 atoms, 288 k-points, spin-polarised): 21 s on 16 vCPUs (AMD EPYC).", "r²SCAN+U+rVV10 single point (12 atoms, 288 k-points, spin-polarised): 25 s on 16 vCPUs (AMD EPYC).", "Together these used 12 vCPU-minutes."]}}